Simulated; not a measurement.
{"series": "Guests making the same hops into vacancies of amorphous Ru₅₀Zr₅₀, in which only the guest changes", "guest": "Re", "host": "amorphous Ru₅₀Zr₅₀", "what": "One Re atom on a site of Ru or Zr, hopping into a vacancy of that site's element beside it. A real glass needn't diffuse by vacancies, which can close up, above all when it's warm.", "method": "Plane-wave PAW DFT in our DFT code, in neutral cells at the host's own lattice, with a Gaussian smearing of 0.1 eV and no vibrational terms. r²SCAN relaxed the atoms to about 0.025 eV/Å, and ran climbing-image elastic bands to 0.06, at the one k-point (¼, ¼, ¼) and without the program's default test that a top has only one unstable direction. Its energies are single points with a search for lower electronic states, on a shifted 2×2×2 mesh, with a smooth cutoff centred on 510 eV, and are extrapolated to no smearing. PBEsol and RPBE have the same structures, scaled to the host's volume in that functional, with no relaxation or search of their own, so a very low barrier can come out negative. They start from r²SCAN's state, or for a foreign guest from V to Ni afresh, with a moment on it.", "search": "The learned potential PET-MAD-S 1.6 tried 24 random vacancies, each with up to three of its nearest like atoms. 14 stayed open at both ends of a hop with a barrier, and each took its easiest such hop. r²SCAN ran 12 of them for the host's own atom, and these are among those that it confirmed. So they aren't a fair sample of all its sites, and probably favour that atom over a guest. A guest starts from that atom's band. The potential also relaxed three bowed paths for it, and r²SCAN ran the lowest that went another way, if that was about as low. Other neighbours' hops, and the vacancy's way back round the guest, weren't tried.", "definitions": "The substitution energy is that of exchanging a host atom for the guest, with both elements as reservoirs. It and the binding count from any lower state to which the host relaxed once its atom was put back (host_settled_by_eV). A vacancy's formation energy is against its own element too. The binding is positive where the guest makes the vacancy cheaper to form. The barrier is the path's top over its start. The activation over the host's own atom is the guest's barrier, less that atom's on the same hop and less the binding. An element's reference is its crystal, relaxed in each functional: hexagonal close-packed Re; hexagonal close-packed Ru; hexagonal close-packed Zr. A rate is (kT/h) exp(−barrier/kT), with that prefactor assumed, for a guest that is already at the start. It ignores the hop back, and so is no rate of diffusion. Neighbours lie within 0.45 Å of the sum of the two covalent radii. Charges and volumes are Bader's, and are null where the program warned of unstable basins at or beside the guest, and for Be, whose charges proved erratic. Moments are Hirshfeld's, and in a host that is otherwise no magnet a small one on the cell alone may be an artefact. atoms_near lists those within 3.6 Å of the guest, by their x, y and z from it in Å. band is at the one k-point, and gives each image's distance of the guest from its start in Å, and its energy in eV. Of the other bands, an unfinished one was usually stopped as too high, so its top is no saddle, and one to no well ends under 0.05 eV below its top. band's_warnings are the program's own codes. estimated_change_at_a_relaxed_volume_eV comes from the pressures and the bulk modulus, and isn't included in any value.", "lab_check": "This missed its check. In 14 cases in glasses of metals alone, changes between guests in the main method's mean activation over the host's own atom were set against those in measured activation energies of diffusion (Hahn et al., 1987; Dörner and Mehrer, 1991; Sharma et al., 1994; Faupel et al., 2003). They were off by a mean of 0.28 eV, or 99% of their measured size, and 3 of the 6 over 0.3 eV had the right sign. No barrier, binding, substitution energy or vacancy's energy was checked by itself.", "known_errors": "Sites differ, and one guest's barriers in one host scatter by a median 60% of their mean. A missed path leaves a barrier too high. Twice as many bowed paths from another seed moved 48 barriers by a mean of 0.000 eV (0.0% of their mean size). Going from the one k-point to the mesh moved 1309 barriers of voids and vacancies by a mean of 0.05 eV (5% of their mean size), and a 3×3×3 mesh then moved 16 voids' barriers by a mean of 0.02 eV (1% of their mean size). VASP's r²SCAN, on the same structures, differed from 23 barriers by a mean of 0.005 eV (0.5% of their mean size). The test of a top's order left 13 voids' barriers unchanged, 12 of them in metallic glasses. Three more, in trial cells of nitrides, gave no comparison, as the repeat found a lower start. No larger cell was tried.", "the_host": {"cells": "3 periodic cells with no surface, chosen from four or five for a low energy and no strong Bragg peak, though so small a cell can be partly ordered or demixed. Learned potentials quenched them from the melt (NEP89, under 1 GPa, at about 7 and 30 K/ps; PET-MAD-S 1.6 at about 50 K/ps). The learned PET-MAD-S 1.6 annealed each briefly and kept whichever of 570 or more local disturbances, swaps of unlike atoms among them, lowered it, and r²SCAN relaxed it to about zero stress. Such a glass can still settle further, and a deposited film can be more porous, less pure or crystalline.", "atoms_in_a_cell": {"Ru": 50, "Zr": 50}, "in_r²SCAN_without_spin": {"density_g_cm3": 8.82, "one_cell's_rough_bulk_modulus_GPa": 170, "states_at_the_Fermi_level_per_eV_and_atom": 0.71}}, "over_the_hops": {"on_Ru_sites": {"substitution_energy_eV": {"count": 3, "mean": {"r²SCAN": 0.99, "PBEsol": 0.91, "RPBE": 0.93}, "r²SCAN's_range": [0.68, 1.35], "r²SCAN's_standard_error": 0.2, "methods'_agreement_beyond_0.05_eV": {"on_each_member's_sign": {"agree": 3, "disagree": 0}, "on_each_pair's_order": {"agree": 3, "disagree": 0}}}, "binding_to_the_vacancy_eV": {"count": 3, "mean": {"r²SCAN": 0.0, "PBEsol": 0.01, "RPBE": 0.0}, "r²SCAN's_range": [-0.08, 0.05], "r²SCAN's_standard_error": 0.04, "methods'_agreement_beyond_0.05_eV": {"on_each_member's_sign": {"agree": 1, "disagree": 0, "too_close_to_tell": 2}, "on_each_pair's_order": {"agree": 2, "disagree": 0, "too_close_to_tell": 1}}}, "barrier_eV": {"count": 3, "mean": {"r²SCAN": 1.26, "PBEsol": 1.27, "RPBE": 1.2}, "r²SCAN's_range": [0.85, 1.83], "r²SCAN's_standard_error": 0.29, "methods'_agreement_beyond_0.05_eV": {"on_each_member's_sign": {"agree": 3, "disagree": 0}, "on_each_pair's_order": {"agree": 3, "disagree": 0}}}, "activation_over_the_host's_own_atom_eV": {"count": 3, "mean": {"r²SCAN": 0.26, "PBEsol": 0.24, "RPBE": 0.25}, "r²SCAN's_range": [0.03, 0.44], "r²SCAN's_standard_error": 0.12, "methods'_agreement_beyond_0.05_eV": {"on_each_member's_sign": {"agree": 2, "disagree": 0, "too_close_to_tell": 1}, "on_each_pair's_order": {"agree": 3, "disagree": 0}}}}, "on_Zr_sites": {"substitution_energy_eV": {"count": 1, "mean": {"r²SCAN": 1.99, "PBEsol": 1.98, "RPBE": 1.91}, "methods'_agreement_beyond_0.05_eV": {"on_each_member's_sign": {"agree": 1, "disagree": 0}}}, "binding_to_the_vacancy_eV": {"count": 1, "mean": {"r²SCAN": -0.08, "PBEsol": -0.03, "RPBE": -0.04}, "methods'_agreement_beyond_0.05_eV": {"on_each_member's_sign": {"agree": 0, "disagree": 0, "too_close_to_tell": 1}}}, "barrier_eV": {"count": 1, "mean": {"r²SCAN": 0.81, "PBEsol": 0.82, "RPBE": 0.79}, "methods'_agreement_beyond_0.05_eV": {"on_each_member's_sign": {"agree": 1, "disagree": 0}}}, "activation_over_the_host's_own_atom_eV": {"count": 1, "mean": {"r²SCAN": 0.54, "PBEsol": 0.53, "RPBE": 0.5}, "methods'_agreement_beyond_0.05_eV": {"on_each_member's_sign": {"agree": 1, "disagree": 0}}}}}, "hops": [{"hop": 1, "cell": 1, "between_sites_of": "Ru", "barrier_eV": {"r²SCAN": 0.85, "PBEsol": 0.88, "RPBE": 0.82}, "end_over_start_eV": {"r²SCAN": 0.53, "PBEsol": 0.48, "RPBE": 0.47}, "substitution_energy_eV": {"r²SCAN": 0.68, "PBEsol": 0.64, "RPBE": 0.66}, "binding_to_the_vacancy_eV": {"r²SCAN": 0.03, "PBEsol": 0.05, "RPBE": 0.04}, "activation_over_the_host's_own_atom_eV": {"r²SCAN": 0.3, "PBEsol": 0.27, "RPBE": 0.27}, "barrier_of_the_host's_own_atom_eV": {"r²SCAN": 0.53, "PBEsol": 0.56, "RPBE": 0.5}, "vacancy's_formation_energy_with_no_guest_eV": {"r²SCAN": 1.42, "PBEsol": 1.46, "RPBE": 1.37}, "log10_of_the_hop's_rate_per_s": {"100 °C": {"r²SCAN": 1.4, "PBEsol": 1.0, "RPBE": 1.9, "spread": 0.9}, "400 °C": {"r²SCAN": 6.8, "PBEsol": 6.6, "RPBE": 7.0, "spread": 0.4}}, "in_r²SCAN": {"with_no_vacancy": {"distance_from_the_site_Å": 0.3, "neighbours": {"Ru": {"count": 4, "shortest_Å": 2.51, "mean_Å": 2.61}, "Zr": {"count": 7, "shortest_Å": 2.84, "mean_Å": 3.09}}, "charge_e": -0.78, "volume_Å³": 22.0, "moment_μB": 0.0}, "at_the_start": {"neighbours": {"Ru": {"count": 4, "shortest_Å": 2.49, "mean_Å": 2.78}, "Zr": {"count": 7, "shortest_Å": 2.75, "mean_Å": 3.02}}, "charge_e": -1.15, "volume_Å³": 24.6, "moment_μB": 0.0, "atoms_near": "Ru 1.84 -1.15 1.22; Ru -2.52 -0.66 -0.24; Zr -0.94 -2.10 1.51; Zr 0.93 2.29 -1.20; Ru -1.91 1.81 -0.98; Zr 1.41 1.74 1.92; Zr -1.04 -0.10 -2.91; Zr -0.52 -2.64 -1.54; Ru -0.04 -0.21 3.19; Zr 2.45 -1.56 -1.36; Zr -2.39 0.64 2.13"}, "at_the_top": {"neighbours": {"Ru": {"count": 1, "shortest_Å": 2.47, "mean_Å": 2.47}, "Zr": {"count": 9, "shortest_Å": 2.58, "mean_Å": 3.12}}, "charge_e": -1.57, "volume_Å³": 27.6, "moment_μB": 0.0, "atoms_near": "Ru 0.44 -1.17 2.13; Zr 1.55 -1.94 -0.68; Zr -0.69 2.60 -0.27; Zr 0.45 0.48 -2.75; Zr -2.52 0.06 -1.78; Zr -1.69 -2.54 -0.61; Zr -0.19 1.56 2.70; Zr 3.23 0.72 -1.13; Ru -0.29 -2.23 -2.72; Zr 2.76 0.50 2.19"}, "moving_most_across_the_top": "the guest", "at_the_end": {"neighbours": {"Ru": {"count": 4, "shortest_Å": 2.7, "mean_Å": 2.87}, "Zr": {"count": 6, "shortest_Å": 2.58, "mean_Å": 2.81}}, "charge_e": -1.46, "volume_Å³": 25.0, "moment_μB": 0.0}, "jump_Å": 3.03, "neighbours_left_behind": 7, "other_atoms_that_moved_over_1_Å": [], "band": [[0.0, 0.0], [0.1, 0.07], [0.5, 0.29], [1.1, 0.53], [1.6, 0.94], [2.0, 0.73], [2.3, 0.67], [2.7, 0.69], [2.9, 0.58], [3.0, 0.47]], "moved_with_spin": false, "rise_in_the_cell's_pressure_from_start_to_top_GPa": -0.04, "estimated_change_at_a_relaxed_volume_eV": {"barrier": 0.0}}}, {"hop": 2, "cell": 1, "between_sites_of": "Ru", "barrier_eV": {"r²SCAN": 1.1, "PBEsol": 1.09, "RPBE": 1.05}, "end_over_start_eV": {"r²SCAN": 0.63, "PBEsol": 0.68, "RPBE": 0.61}, "substitution_energy_eV": {"r²SCAN": 1.35, "PBEsol": 1.24, "RPBE": 1.26}, "binding_to_the_vacancy_eV": {"r²SCAN": 0.05, "PBEsol": 0.04, "RPBE": 0.04}, "activation_over_the_host's_own_atom_eV": {"r²SCAN": 0.03, "PBEsol": 0.03, "RPBE": 0.05}, "barrier_of_the_host's_own_atom_eV": {"r²SCAN": 1.02, "PBEsol": 1.01}, "vacancy's_formation_energy_with_no_guest_eV": {"r²SCAN": 0.53, "PBEsol": 0.53, "RPBE": 0.5}, "log10_of_the_hop's_rate_per_s": {"100 °C": {"r²SCAN": -2.0, "PBEsol": -1.8, "RPBE": -1.2, "spread": 0.8}, "400 °C": {"r²SCAN": 4.9, "PBEsol": 5.0, "RPBE": 5.3, "spread": 0.4}}, "in_r²SCAN": {"with_no_vacancy": {"distance_from_the_site_Å": 0.1, "neighbours": {"Ru": {"count": 3, "shortest_Å": 2.94, "mean_Å": 2.96}, "Zr": {"count": 7, "shortest_Å": 2.62, "mean_Å": 2.79}}, "charge_e": -1.65, "volume_Å³": 23.9, "moment_μB": 0.0}, "at_the_start": {"neighbours": {"Ru": {"count": 2, "shortest_Å": 2.98, "mean_Å": 3.0}, "Zr": {"count": 7, "shortest_Å": 2.64, "mean_Å": 2.78}}, "charge_e": -1.9, "volume_Å³": 27.2, "moment_μB": 0.0, "atoms_near": "Zr -0.57 -2.50 0.61; Zr 1.90 1.92 -0.17; Zr 1.77 -0.70 1.99; Zr -2.41 -0.36 -1.29; Zr -1.48 0.34 2.32; Zr 1.20 -0.62 -2.46; Ru 2.29 -1.88 -0.35; Ru 0.60 2.18 2.02; Zr -1.55 2.62 -0.18"}, "at_the_top": {"neighbours": {"Ru": {"count": 3, "shortest_Å": 3.2, "mean_Å": 3.3}, "Zr": {"count": 7, "shortest_Å": 2.62, "mean_Å": 2.89}}, "charge_e": -1.82, "volume_Å³": 28.1, "moment_μB": 0.0, "atoms_near": "Zr -1.66 1.61 1.24; Zr 1.26 -1.96 -1.32; Zr 2.38 0.56 1.10; Zr -2.22 -1.56 -0.08; Zr -1.16 0.07 -2.72; Zr 1.86 1.18 -1.99; Ru 0.97 2.94 0.77; Ru 0.81 0.87 3.09; Ru -3.21 0.78 -0.79; Zr -0.56 3.21 -1.52"}, "moving_most_across_the_top": "the guest", "at_the_end": {"neighbours": {"Ru": {"count": 4, "shortest_Å": 3.11, "mean_Å": 3.22}, "Zr": {"count": 7, "shortest_Å": 2.63, "mean_Å": 2.78}}, "charge_e": -1.82, "volume_Å³": 26.5, "moment_μB": 0.0}, "jump_Å": 2.76, "neighbours_left_behind": 5, "other_atoms_that_moved_over_1_Å": [], "band": [[0.0, 0.0], [0.3, 0.3], [1.0, 0.97], [1.8, 1.18], [2.2, 1.06], [2.6, 0.73], [2.8, 0.57]], "moved_with_spin": false, "rise_in_the_cell's_pressure_from_start_to_top_GPa": -0.11, "estimated_change_at_a_relaxed_volume_eV": {"barrier": 0.0}}}, {"hop": 3, "cell": 2, "between_sites_of": "Zr", "barrier_eV": {"r²SCAN": 0.81, "PBEsol": 0.82, "RPBE": 0.79}, "end_over_start_eV": {"r²SCAN": -0.15, "PBEsol": -0.16, "RPBE": -0.12}, "substitution_energy_eV": {"r²SCAN": 1.99, "PBEsol": 1.98, "RPBE": 1.91}, "binding_to_the_vacancy_eV": {"r²SCAN": -0.08, "PBEsol": -0.03, "RPBE": -0.04}, "activation_over_the_host's_own_atom_eV": {"r²SCAN": 0.54, "PBEsol": 0.53, "RPBE": 0.5}, "barrier_of_the_host's_own_atom_eV": {"r²SCAN": 0.35, "PBEsol": 0.32, "RPBE": 0.33}, "vacancy's_formation_energy_with_no_guest_eV": {"r²SCAN": 3.12, "PBEsol": 3.28, "RPBE": 2.94}, "log10_of_the_hop's_rate_per_s": {"100 °C": {"r²SCAN": 1.9, "PBEsol": 1.8, "RPBE": 2.2, "spread": 0.4}, "400 °C": {"r²SCAN": 7.1, "PBEsol": 7.0, "RPBE": 7.2, "spread": 0.2}}, "in_r²SCAN": {"with_no_vacancy": {"distance_from_the_site_Å": 0.2, "neighbours": {"Ru": {"count": 7, "shortest_Å": 2.41, "mean_Å": 2.79}, "Zr": {"count": 6, "shortest_Å": 3.01, "mean_Å": 3.2}}, "charge_e": -0.24, "volume_Å³": 19.4, "moment_μB": 0.0}, "at_the_start": {"neighbours": {"Ru": {"count": 6, "shortest_Å": 2.45, "mean_Å": 2.64}, "Zr": {"count": 5, "shortest_Å": 3.06, "mean_Å": 3.18}}, "charge_e": -0.12, "volume_Å³": 19.2, "moment_μB": 0.0, "atoms_near": "Ru 0.50 -1.94 -1.41; Ru -1.56 1.93 0.53; Ru -2.57 -0.47 -0.06; Ru 2.57 0.83 0.06; Ru 1.36 0.85 -2.18; Ru 1.60 -0.21 2.33; Zr 0.60 2.27 1.95; Zr -1.86 0.95 -2.29; Zr 0.32 2.92 -1.15; Zr 2.19 -2.20 0.81; Zr -1.50 -3.02 0.43; Ru -0.02 -2.32 2.55"}, "at_the_top": {"neighbours": {"Ru": {"count": 7, "shortest_Å": 2.43, "mean_Å": 2.81}, "Zr": {"count": 5, "shortest_Å": 2.93, "mean_Å": 3.3}}, "charge_e": -0.12, "volume_Å³": 20.4, "moment_μB": 0.0, "atoms_near": "Ru -2.20 -0.26 -0.99; Ru 0.58 -2.10 1.35; Ru -1.11 2.29 -0.56; Ru 2.33 0.11 1.17; Ru 0.27 0.18 2.84; Zr 1.10 2.58 0.86; Zr -0.96 -2.87 -0.72; Ru 0.95 -1.66 -2.58; Zr 2.68 -1.96 -0.37; Ru 2.98 1.05 -1.16; Zr -1.67 1.85 2.47"}, "moving_most_across_the_top": "the guest", "at_the_end": {"neighbours": {"Ru": {"count": 8, "shortest_Å": 2.48, "mean_Å": 2.73}, "Zr": {"count": 5, "shortest_Å": 3.08, "mean_Å": 3.29}}, "charge_e": -0.03, "volume_Å³": 18.6, "moment_μB": 0.0}, "jump_Å": 2.68, "neighbours_left_behind": 6, "other_atoms_that_moved_over_1_Å": [], "band": [[0.0, 0.0], [0.5, 0.3], [1.2, 0.74], [1.7, 0.59], [2.3, 0.25], [2.6, -0.03], [2.7, -0.1]], "moved_with_spin": false, "rise_in_the_cell's_pressure_from_start_to_top_GPa": -0.06, "estimated_change_at_a_relaxed_volume_eV": {"barrier": -0.01}}}, {"hop": 4, "cell": 3, "between_sites_of": "Ru", "barrier_eV": {"r²SCAN": 1.83, "PBEsol": 1.84, "RPBE": 1.74}, "end_over_start_eV": {"r²SCAN": 1.23, "PBEsol": 1.25, "RPBE": 1.14}, "substitution_energy_eV": {"r²SCAN": 0.94, "PBEsol": 0.86, "RPBE": 0.87}, "binding_to_the_vacancy_eV": {"r²SCAN": -0.08, "PBEsol": -0.07, "RPBE": -0.07}, "activation_over_the_host's_own_atom_eV": {"r²SCAN": 0.44, "PBEsol": 0.41, "RPBE": 0.43}, "barrier_of_the_host's_own_atom_eV": {"r²SCAN": 1.46, "PBEsol": 1.49, "RPBE": 1.38}, "vacancy's_formation_energy_with_no_guest_eV": {"PBEsol": 0.85, "RPBE": 0.92}, "log10_of_the_hop's_rate_per_s": {"100 °C": {"r²SCAN": -11.8, "PBEsol": -11.9, "RPBE": -10.6, "spread": 1.3}, "400 °C": {"r²SCAN": -0.5, "PBEsol": -0.6, "RPBE": 0.1, "spread": 0.7}}, "in_r²SCAN": {"with_no_vacancy": {"distance_from_the_site_Å": 0.1, "neighbours": {"Ru": {"count": 4, "shortest_Å": 2.76, "mean_Å": 2.96}, "Zr": {"count": 8, "shortest_Å": 2.7, "mean_Å": 2.88}}, "charge_e": -1.7, "volume_Å³": 23.7, "moment_μB": 0.0}, "at_the_start": {"neighbours": {"Ru": {"count": 2, "shortest_Å": 2.83, "mean_Å": 2.84}, "Zr": {"count": 8, "shortest_Å": 2.67, "mean_Å": 2.85}}, "charge_e": -2.07, "volume_Å³": 26.6, "moment_μB": 0.0, "atoms_near": "Zr 0.70 -1.87 1.77; Zr -1.88 0.15 -1.93; Zr 2.06 0.90 1.55; Zr -2.33 -0.89 1.15; Zr 0.60 2.12 -1.75; Zr 2.29 -0.78 -1.43; Ru -2.13 1.80 0.49; Ru 0.40 2.73 0.73; Zr -0.61 -2.61 -1.29; Zr -0.69 0.81 3.14"}, "at_the_top": {"neighbours": {"Ru": {"count": 1, "shortest_Å": 3.04, "mean_Å": 3.04}, "Zr": {"count": 7, "shortest_Å": 2.55, "mean_Å": 2.91}}, "charge_e": -1.86, "volume_Å³": 29.0, "moment_μB": 0.0, "atoms_near": "Zr -1.20 -2.22 0.34; Zr -2.52 0.68 -0.28; Zr 2.62 -0.03 0.22; Zr 0.04 2.67 -0.12; Ru 1.00 0.66 -2.80; Zr -1.22 -0.96 -2.66; Zr 1.12 1.31 2.73; Zr 1.84 -1.83 -2.41"}, "moving_most_across_the_top": "the guest", "at_the_end": {"neighbours": {"Ru": {"count": 1, "shortest_Å": 2.42, "mean_Å": 2.42}, "Zr": {"count": 7, "shortest_Å": 2.68, "mean_Å": 2.85}}, "charge_e": -1.98, "volume_Å³": 28.6, "moment_μB": 0.0}, "jump_Å": 2.95, "neighbours_left_behind": 6, "other_atoms_that_moved_over_1_Å": [], "band": [[0.0, 0.0], [0.0, 0.1], [0.1, 0.33], [0.4, 0.73], [1.0, 1.68], [1.8, 1.83], [2.4, 1.69], [2.8, 1.53], [2.9, 1.47], [2.9, 1.37], [3.0, 1.29]], "moved_with_spin": false, "rise_in_the_cell's_pressure_from_start_to_top_GPa": 0.03, "estimated_change_at_a_relaxed_volume_eV": {"barrier": 0.0}}}], "run_times": ["r²SCAN relaxations and elastic bands in our DFT code, for a hop into a vacancy, 5 runs (99 atoms): 35 to 54 s each on one H100.", "searches for lower electronic states, and single points in r²SCAN, PBEsol and RPBE, in our DFT code, 6 runs (99 to 100 atoms): 42 to 120 s each on one H200.", "a search for paths on the learned potential PET-MAD-S 1.6, 4 runs (99 atoms): 479 to 723 s each on 4 vCPUs (AMD EPYC, Intel Xeon).", "searches for lower electronic states, and single points in r²SCAN, PBEsol and RPBE, in our DFT code, 9 runs (99 to 100 atoms): 46 to 158 s each on one H100.", "r²SCAN relaxations in our DFT code, of a guest on the host's site, 4 runs (100 atoms): 196 to 394 s each on 8 vCPUs (AMD EPYC 9755, Intel Xeon 6975P-C).", "r²SCAN relaxations and elastic bands in our DFT code, for a hop into a vacancy, 3 runs (99 atoms): 30 to 33 s each on one H200.", "r²SCAN relaxation of an element's crystal in our DFT code, 3 runs (2 atoms): 12 to 13 s each on 8 vCPUs (AMD EPYC).", "PBEsol relaxation of an element's crystal in our DFT code, 3 runs (2 atoms): 8 to 9 s each on 8 vCPUs (AMD EPYC).", "RPBE relaxation of an element's crystal in our DFT code, 3 runs (2 atoms): 8 to 10 s each on 8 vCPUs (AMD EPYC)."]}